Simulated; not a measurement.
{"formula": "BaRhAuBi2", "space_group": "P2_1/m", "property": "Bader charges", "method": {"name": "r²SCAN+rVV10, with Bader's analysis of the density", "program": "our DFT code", "known_error": "In our tests on over 100 crystals, our DFT code's and VASP's mean charges of an element differed by 0.01 e in the median, and by about 0.3 e at most, in perchlorates, where our DFT code's match a calculation with all the electrons."}, "notes": ["A Bader charge is not an oxidation state: in a salt it's usually smaller, and in an alloy it also counts how the atoms share the space.", "Our own script averages the atoms' charges, and gives any maximum of the density on a bond between two like atoms of a non-metal or metalloid to those atoms.", "Electrons between the atoms, as in an electride, count as an atom's unless the density has a maximum there.", "The values leave out spin–orbit coupling."], "values": {"mean_charges_e": {"Ba": 1.29, "Rh": -0.75, "Au": -0.65, "Bi": 0.06}, "mean_basin_volumes_Å3": {"Ba": 26.7, "Rh": 23.4, "Au": 26.1, "Bi": 27.7}}, "structure": {"cell": {"a": 4.943, "b": 4.915, "c": 10.831, "beta": 91.05}, "sites": [["Ba", "2e", 0.2401, 0.25, 0.2435], ["Rh", "2e", 0.2532, 0.25, 0.611], ["Au", "2e", 0.7886, 0.25, 1], ["Bi", "2e", 0.2824, 0.25, 0.857], ["Bi", "2e", 0.7492, 0.25, 0.5003]], "relaxed_in": "r²SCAN+rVV10", "starting_structure": "a calculated one from the Open Quantum Materials Database"}, "ground_state": {"method": "r²SCAN+rVV10", "program": "our DFT code", "energy_above_hull_meV_per_atom": 56, "magnetic_order": "none"}, "run_times": {"this_property": ["Our DFT code, r²SCAN+rVV10 single point with Bader charges (10 atoms, 360 k-points): 30 s on 16 vCPUs (Intel Xeon)."]}}